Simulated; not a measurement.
{"formula": "ZnSO4", "space_group": "Pnma", "property": "surface energy and band edges", "of": {"face": "(1 0 0)", "termination": "O, with S at 1.50 Å and 3 O at 1.96 Å beneath it as cut"}, "method": {"name": "r²SCAN on a slab, with HSE06 for the band edges that are marked so", "program": "dft", "known_error": "In our tests on ten faces, ionisation energies were on average 0.4 eV off in HSE06 and 0.8 in r²SCAN, and up to 1.1 and 1.7 too low (MgO), and seven faces' affinities 0.3 and 0.4 eV off on average, and up to 0.9 and 1.2; the surface energy is untested."}, "notes": ["The band edges are the crystal's own, and leave out the face's states in the gap.", "The cut isn't flat, but goes round some atoms.", "The cut breaks 12.6 Zn–O (2.11 Å) bonds per nm², for the two new faces together.", "The slab is bare and stoichiometric. A learned potential (PET-OMat) chose its cut and starting positions, from which r²SCAN relaxed it, with its middle held. A reconstruction may have been missed.", "The remaining notes are on the crystal's structure and ground state.", "The gap in r²SCAN is typically 20 to 30% too narrow, by our tests."], "caution": "Some of these results are doubtful; see the notes after them.", "structure": {"cell": {"a": 8.615, "b": 6.678, "c": 4.763}, "sites": [["Zn", "4a", 0, 0, 0], ["S", "4c", 0.1785, 0.25, 0.4709], ["O", "4c", 0.1261, 0.25, 0.7676], ["O", "4c", 0.353, 0.25, 0.453], ["O", "8d", 0.125, 0.0663, 0.3331]], "relaxed_in": "r²SCAN", "starting_structure": "a measured one from the Crystallography Open Database", "slab": {"atoms": 72, "thickness_A": 25.8, "surface_cell": {"a": 4.76, "b": 6.68, "gamma": 90.0}}}, "values": {"surface_energy_J_per_m2": 0.75, "ionisation_energy_eV": 9.97, "electron_affinity_eV": 5.13, "ionisation_energy_hse06_eV": 10.94, "electron_affinity_hse06_eV": 4.71, "gap_at_face_eV": 3.85, "filled_surface_states_above_valence_top_eV": 0.84, "empty_surface_states_below_conduction_bottom_eV": 0.15, "tensile_surface_stress_averaged_over_directions_N_per_m": 0.4, "outer_atoms_move_out_from_slab_middle_A": {"O": -0.02}}, "ground_state": {"method": "r²SCAN", "program": "dft", "energy_above_hull_meV_per_atom": 0, "magnetic_order": "none"}, "notes_on_the_results": {"notes": ["Relaxed in a learned potential, the crystal itself gains a little by distorting, which may have lowered this surface energy by up to 0.03 J/m².", "Another cut of this face gives 0.71 J/m²."]}, "run_times": {"this_property": ["The learned potential PET-OMat, first guess at the structure, which DFT may not use (24 atoms): 15 s on 4 vCPUs (AMD EPYC).", "The learned potential PET-OMat, screening and relaxations of candidate slabs, 4 runs: from 3.2 min (at most 128 atoms, 1 face) to 14 min (at most 128 atoms, 12 faces) on 16 vCPUs (AMD EPYC), summing to 25 min.", "r²SCAN relaxation in a fixed cell, 2 runs (cell with vacuum, 6 steps): 51 s (48 atoms, 8 k-points) and 60 s (72 atoms, 4 k-points) on 4 vCPUs (Intel Xeon 6975P-C).", "r²SCAN relaxation in a fixed cell, 8 runs (cell with vacuum): from 15 s (48 atoms, 8 k-points, 6 steps) to 91 s (120 atoms, 4 k-points, 8 steps) on 16 vCPUs, summing to 6.7 min.", "r²SCAN single point, 9 runs: from 6 s (24 atoms, 45 k-points) to 1.9 min (72 atoms, 9 k-points, cell with vacuum) on 4 vCPUs, summing to 5.0 min.", "r²SCAN single point, 9 runs (cell with vacuum): from 15 s (72 atoms, 10 k-points) to 56 s (72 atoms, 15 k-points) on 16 vCPUs, summing to 4.7 min.", "r²SCAN single point with band energies, 5 runs (cell with vacuum): from 68 s (72 atoms, 10 k-points, bands at 18 k-points) to 3.1 min (120 atoms, 9 k-points, bands at 16 k-points) on 16 vCPUs (Intel Xeon), summing to 8.6 min.", "r²SCAN single point with band energies, 2 runs (24 atoms, bands at 1 k-point): 6 s (24 k-points) and 13 s (45 k-points) on 4 vCPUs.", "HSE06 single point, 6 runs: from 25 s (24 atoms, 24 k-points) to 2.8 min (48 atoms, 6 k-points, cell with vacuum) on 16 vCPUs (Intel Xeon), summing to 10 min.", "Together these used 15 vCPU-hours.", "These runs were for 5 cuts of its faces together."]}}